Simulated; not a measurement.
{"formula": "BeCl2", "space_group": "Ibam", "property": "point defect", "of": {"defect": "O on Cl's site"}, "method": {"name": "HSE06 supercell at one k-point, with the atoms held where r²SCAN+rVV10 left them after a search in PBEsol, and corrected for its size", "program": "VASP 6.6.1, with our DFT code for the band gap and the permittivities, and pydefect 0.10.1 for the correction"}, "notes": ["Charges from +1 to −1 were calculated, in a supercell of 48 atoms whose images lie 10.4 Å apart. There, at one mean-value k-point, away from Γ, VASP relaxed ten defect structures with PBEsol, and then, with r²SCAN+rVV10, the best at each charge that the defect held. A relaxation stops, often at its first step in the second functional, once it is predicted to gain under 4 meV more in the first or 8 meV in the second, and that gain is counted. One that runs out of steps may have up to 50 meV left. The size correction (after Kumagai and Oba) uses a static permittivity of 3.0 to 4.8 by axis.", "The remaining notes are on the crystal's structure and ground state.", "A real form can lie above another if it is made at high pressure or temperature. DFT can also misrank two forms, as r²SCAN puts rutile above anatase, and hcp Co above bcc.", "The gap of a halide in r²SCAN+rVV10 is typically 25 to 35% too narrow, by our tests."], "caution": "Some of these results are doubtful; see the notes after them.", "structure": {"cell": {"a": 5.155, "b": 9.693, "c": 5.204}, "sites": [["Be", "4a", 0, 0, 0.25], ["Cl", "8j", 0.2129, 0.1135, 0]], "relaxed_in": "r²SCAN+rVV10", "starting_structure": "a measured one from the Crystallography Open Database"}, "values": {"host_band_gap_eV": 7.85, "stable_charges": [1, 0, -1], "transition_levels": [{"charges": "+1/0", "above_valence_band_eV": 1.37, "below_conduction_band_eV": 6.48}, {"charges": "0/-1", "above_valence_band_eV": 2.56, "below_conduction_band_eV": 5.29}]}, "ground_state": {"method": "r²SCAN+rVV10", "program": "our DFT code", "energy_above_hull_meV_per_atom": 16, "magnetic_order": "none"}, "notes_on_the_results": {"notes": ["VASP then ran HSE06 on three of the defect's structures and on the perfect cell, with the atoms held. Those are the states that were stable in r²SCAN or might become so, and the hybrid hasn't tested any other charge. The valence-band top is the perfect cell's highest level, moved by r²SCAN's step from its k-point to the true top, and the gap of 7.9 eV is HSE06's by our DFT code.", "As the Fermi level rises through the gap, the defect's charge goes from +1 to 0, then −1. (+1/0) lies 1.37 eV above the valence-band top and 6.48 eV below the conduction-band bottom. (0/−1) lies 2.56 eV above the valence-band top and 5.29 eV below the conduction-band bottom.", "Counting from the valence-band top, the study from r²SCAN+rVV10's energies, in the same gap, has (+1/0) at 1.33 eV; (0/−1) at 2.60 eV.", "At a charge of −1, it has 2 Be at 1.47 Å, where Cl had 2 Be at 2.03 Å, and lies 0.4 Å off the site. At a charge of 0, with one unpaired electron and 96% of the atoms' spin on one O and one Cl, it has 2 Be at 1.50 Å, where Cl had 2 Be at 2.03 Å, and lies 0.9 Å off the site. At a charge of +1, it has 2 Be at 1.50 Å, where Cl had 2 Be at 2.03 Å, and lies 2.0 Å off the site, and one Cl atom has moved 0.8 Å away from the defect's site.", "At a charge of +1, HSE06 leaves a force of 0.9 eV/Å, net of any in the perfect cell, on an atom, so that state might gain up to some tenths of an eV by relaxing.", "At a charge of +1 it has moved so far that it is really an interstitial beside a vacancy. Only the nearest neighbours are listed, so longer bonds may be left out.", "HSE06 often makes so wide a gap too narrow, by a few tenths of an eV or, in the widest, by over 2 eV, so levels may lie further from one edge or both than is given, and one just inside the true gap may be missed.", "The remaining notes are on the crystal's structure and ground state.", "The crystal lies 16 meV per atom above another structure of this formula, a measured one (COD 1526854) in space group I4_1/acd."], "on_the_method": {"known_error": "Only two deep acceptors' levels were checked, which were 0.06 and 0.13 eV deeper than measured."}}, "run_times": {"this_property": ["Our DFT code, r²SCAN single point, 2 runs (6 atoms): 5 s (75 k-points) and 6 s (300 k-points) on 4 vCPUs (AMD EPYC).", "Our DFT code, r²SCAN single point with band energies, 2 runs (6 atoms, 75 k-points): 5 s (bands at 11 k-points) and 6 s (bands at 96 k-points) on 4 vCPUs (AMD EPYC).", "Our DFT code, HSE06 single point with band energies (6 atoms, 48 k-points, bands at 2 k-points): 14 s on 16 vCPUs (Intel Xeon).", "Our DFT code, r²SCAN single point with band energies (6 atoms, 128 k-points, bands at 4 k-points): 6 s on 4 vCPUs (Intel Xeon).", "Our DFT code, r²SCAN DFPT Γ-point phonons, permittivity and Born charges with their ground state (6 atoms, 75 k-points, further k-points of its own for the field's response): 11 s on 4 vCPUs (AMD EPYC).", "pydefect, finite-size charge corrections, 11 runs: 2 to 3 s each on 4 vCPUs, summing to 26 s.", "Its runs, timed or not, include those on the perfect crystal, and the semilocal search for the defect's structures."]}}